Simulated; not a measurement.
{"material": "amorphous SiO₂/largely crystalline HfO₂ with an oxide layer of P, at 10.9×10¹⁴ cations/cm²", "family": "thinner and thicker dipole layers between amorphous silica and largely crystalline hafnia", "design": {"dopant": "P", "codopant": null, "share": 50, "cations": 12}, "added_cations_1e14_per_cm2": {"P": 10.88}, "method": "Learned potentials made this structure. NEP89 quenched the two films, and PET-MAD relaxed them, and then, with every mass set to 25 u, melted the middle of the stack at 5000 K, held it at 3200 K for 4.5 ps, cooled it to 1400 K in 9 ps and then to 100 K, and relaxed it. r²SCAN at 500 eV (PAW, Γ point, dipole correction) then relaxed it for up to 12 steps, towards 0.12 eV/Å. Atoms tagged 0 stayed where the potentials put them, and those tagged 2 moved as one body. The undoped stacks' and crystalline oxides' values were calculated beforehand in the DFT code, with the same PAW files. A threshold shift is the vacuum step of a blank, which is the same stack with a layer of HfO₂, less this stack's. In trials with P alone, at eight cations a cell, no chain of bonds joined the silica to the hafnia in 3 of 16 cells. The shift of such a cell is that of two separate faces with the oxide between them, and not of a bonded gate stack. The blank's layer has as many cations as this one. What HSE06 adds to the blank is taken from a blank with eight. No cell was tested for whether bonds still join the silica to the hafnia.", "check_against_measurements": "At this dose the method failed its check. With La, Al and Y, mean shifts from the blank were 0.37 V off, where predicting no shift gives 0.29, though the three came out in the measured order. From the stack with no layer, which wasn't the check's zero, they were 0.20 V off. The measured values were interpolated or scaled from other doses, and the other elements and quantities are unchecked at this one. No measured shift was compared for P.", "limits": "There is no silicon channel, gate metal or fixed charge, and the layer was put at the interface by hand. The potentials have no explicit long-range electrostatics. PET-MAD's energies favour large dipoles more than r²SCAN's do, so it probably exaggerates differences between layers. The slab's free faces can set its gap. The melt's height is fixed by an assumed volume for each oxide, which the added thickness mostly repeats.", "note": "This is one small glass. Its step scatters from glass to glass by 0.6 to 1.2 V, depending on the layer, so only the mean of many is a prediction. A state's shares are as the DFT code divides it among the atoms, and another division would give other shares.", "zero_of_the_shifts": "The blank only adds HfO₂ to HfO₂, which should shift nothing, yet its vacuum step lies 0.41 ± 0.05 V from that of the stack with no layer, for an unknown cause. So the zero of these shifts is unsure by about that much, and those from the blank were mostly more negative than the measured ones.", "threshold_shift_of_all_cells_V": {"mean": -1.039, "standard_error": 0.156, "cells": 119, "mean_from_the_stack_with_no_layer": -0.634}, "r2SCAN": {"vacuum_step_hafnia_less_silica_eV": -1.719, "slab_gap_eV": 3.105, "highest_filled_state_shares": {"O": 0.93, "Si": 0.0, "Hf": 0.01, "P": 0.06}, "lowest_empty_state_shares": {"O": 0.4, "Si": 0.0, "Hf": 0.6, "P": 0.0}, "threshold_shift_V": -0.212, "largest_force_left_eV_per_angstrom": 0.104, "dopants": {"P": {"effective_coordination_number": 3.8, "oxygen_bond_angstrom": 1.532, "share_of_its_oxygens_on_Si": 0.15, "share_of_its_oxygens_on_Hf": 0.54}}, "Si_O_Si_bridges": 45, "oxygens_on_one_Si": 6, "O_O_bonds": 0}, "structure_from_the_learned_potentials": {"cell_angstrom": [10.5, 10.5, 32.0], "elements": "O O O Si O Si O Si O O O Si Si O Si O Si O O Si O O O Si Si O O O Si Si O Si O Si O Si O Si O Si O O Si O Si O O O O Si O O O O O O O O O O Si O Si O Si O O O O O Si O O O O O Hf O Hf Hf Hf Hf O O O O Hf O O Hf O O Hf O O Hf O O Hf O O O Hf O O O O Hf O Hf Hf O O O Hf O Hf O Hf O Hf O O Hf O O O O O O O O O O Hf Hf O Hf O Hf O O Hf O O P O O P O P O O O O P O P O O O O P O O O P O O O P P O O O O O P O O O P O P O O", "tags": "000101100101110000010110110111000110101010011011010010101100001101010001111121112211212122222212221121112121221222111212111222212112112122122112111111111111111111111111111111111111111111", "positions_angstrom": [[5.747, 2.725, 7.46], [1.735, 3.892, 5.491], [0.318, 4.396, 7.638], [6.271, 3.054, 8.975], [6.294, 5.914, 7.32], [4.93, 3.96, 11.43], [9.992, 4.273, 9.931], [0.259, 4.372, 6.01], [9.318, 0.576, 5.229], [8.414, 5.766, 12.124], [5.131, 6.697, 5.224], [0.208, 9.054, 11.733], [0.605, 5.097, 9.047], [1.238, 2.834, 11.233], [8.843, 1.992, 5.89], [10.344, 5.91, 5.607], [7.461, 5.685, 8.422], [9.013, 8.357, 5.869], [1.593, 8.544, 7.593], [9.117, 1.202, 12.557], [6.5, 4.325, 5.269], [5.5, 8.688, 9.638], [1.57, 9.08, 12.693], [5.953, 2.95, 5.871], [1.394, 8.122, 9.141], [6.515, 7.843, 11.771], [3.918, 0.04, 8.456], [0.756, 5.25, 12.111], [9.939, 6.097, 12.567], [4.133, 8.908, 8.809], [9.634, 3.344, 5.4], [9.035, 6.769, 6.071], [1.346, 0.962, 8.262], [1.904, 4.322, 11.34], [5.402, 2.521, 12.052], [6.416, 5.857, 5.69], [0.564, 9.08, 10.155], [2.049, 9.017, 6.111], [6.726, 1.812, 9.955], [10.226, 0.905, 8.293], [7.235, 6.396, 9.832], [4.352, 7.884, 7.563], [3.193, 3.701, 6.219], [0.584, 6.716, 9.103], [7.024, 6.284, 11.431], [0.735, 9.336, 5.253], [2.924, 8.26, 9.694], [5.887, 5.214, 11.853], [9.304, 1.963, 7.459], [6.362, 1.33, 11.509], [8.743, 6.346, 7.644], [9.842, 10.011, 7.566], [2.027, 4.802, 9.779], [4.4, 3.028, 5.306], [9.789, 10.31, 12.065], [3.531, 5.275, 6.7], [5.077, 3.809, 9.801], [3.407, 4.254, 11.906], [7.236, 1.981, 5.554], [2.794, 10.474, 6.218], [9.833, 9.723, 5.966], [7.792, 6.409, 5.116], [10.228, 2.805, 10.605], [9.18, 2.632, 11.794], [3.943, 6.858, 6.326], [9.957, 1.437, 9.783], [7.516, 4.09, 8.739], [10.063, 7.643, 12.147], [2.828, 7.73, 5.513], [3.059, 2.506, 7.341], [2.815, 0.906, 7.571], [7.529, 1.013, 12.604], [4.125, 8.912, 22.472], [9.324, 3.023, 19.775], [1.311, 6.9, 18.356], [7.748, 7.791, 20.94], [0.529, 5.65, 26.454], [4.989, 5.691, 17.526], [1.501, 3.539, 17.048], [0.73, 1.567, 22.718], [2.28, 8.315, 25.349], [7.528, 5.651, 26.454], [5.793, 9.3, 20.733], [2.613, 0.512, 22.527], [7.53, 6.903, 24.87], [3.148, 7.422, 20.835], [9.278, 8.314, 25.352], [8.261, 0.374, 21.507], [7.527, 4.179, 25.066], [5.775, 3.063, 25.356], [0.528, 9.43, 25.066], [9.277, 4.503, 26.881], [7.53, 0.399, 26.46], [7.526, 1.652, 24.878], [6.965, 2.686, 20.857], [0.528, 0.398, 26.46], [5.783, 9.752, 26.881], [2.278, 4.501, 26.883], [1.88, 6.024, 20.115], [2.296, 2.891, 23.285], [7.531, 9.432, 25.063], [5.788, 2.855, 23.278], [8.244, 1.205, 19.475], [1.022, 4.176, 19.009], [5.773, 1.695, 26.832], [9.023, 5.47, 22.934], [2.276, 6.943, 26.821], [0.239, 6.487, 22.795], [5.778, 6.946, 26.824], [4.027, 5.651, 26.452], [3.988, 1.96, 22.758], [4.025, 4.178, 25.064], [9.276, 9.75, 26.884], [9.28, 1.693, 26.832], [2.157, 9.208, 21.605], [9.281, 8.038, 23.106], [9.476, 9.139, 20.818], [2.276, 1.691, 26.834], [7.531, 6.703, 22.762], [5.776, 4.505, 26.878], [1.337, 10.455, 18.275], [5.638, 6.067, 22.521], [5.538, 3.698, 19.003], [2.276, 3.06, 25.359], [0.528, 6.902, 24.868], [4.028, 6.903, 24.868], [2.281, 9.749, 26.879], [0.32, 10.198, 22.016], [9.281, 6.944, 26.826], [0.554, 7.712, 21.114], [2.078, 7.929, 23.307], [0.528, 1.651, 24.877], [0.052, 5.054, 20.908], [9.509, 7.66, 18.955], [9.276, 3.063, 25.358], [3.733, 6.688, 22.633], [4.025, 1.652, 24.876], [5.781, 8.315, 25.35], [7.784, 9.58, 19.335], [4.03, 0.398, 26.459], [4.033, 9.431, 25.065], [9.329, 2.464, 23.158], [7.5, 1.799, 22.705], [0.528, 4.178, 25.066], [6.113, 1.247, 19.178], [0.574, 1.392, 14.952], [1.492, 1.799, 17.86], [1.451, 0.125, 14.861], [8.951, 2.407, 16.386], [1.418, 5.329, 15.758], [0.45, 6.367, 15.328], [6.157, 7.582, 18.877], [10.042, 0.091, 19.447], [2.816, 9.982, 16.837], [2.928, 6.936, 13.068], [0.036, 7.621, 17.872], [10.236, 1.53, 13.702], [5.683, 2.478, 19.948], [8.187, 2.64, 15.164], [8.239, 1.747, 17.572], [2.125, 5.549, 22.256], [0.345, 8.976, 17.278], [6.496, 9.094, 10.773], [1.414, 2.613, 15.168], [5.641, 0.414, 22.64], [9.896, 3.51, 16.869], [4.365, 4.658, 18.323], [9.947, 5.958, 14.227], [10.049, 6.804, 16.543], [3.224, 8.981, 14.548], [6.834, 8.456, 19.796], [0.12, 3.678, 20.183], [10.048, 1.12, 16.085], [7.826, 9.455, 10.284], [4.426, 2.34, 20.805], [0.886, 2.645, 21.03], [3.435, 3.704, 17.544], [3.013, 10.352, 15.391], [2.352, 9.926, 19.808], [3.55, 5.07, 19.593], [1.133, 7.679, 14.771], [5.519, 9.441, 22.241], [6.378, 8.567, 23.141], [2.287, 8.086, 13.674], [3.942, 0.874, 14.958], [5.7, 10.3, 11.438]]}, "structure_after_r2SCAN": {"cell_angstrom": [10.5, 10.5, 32.0], "elements": "O O O Si O Si O Si O O O Si Si O Si O Si O O Si O O O Si Si O O O Si Si O Si O Si O Si O Si O Si O O Si O Si O O O O Si O O O O O O O O O O Si O Si O Si O O O O O Si O O O O O Hf O Hf Hf Hf Hf O O O O Hf O O Hf O O Hf O O Hf O O Hf O O O Hf O O O O Hf O Hf Hf O O O Hf O Hf O Hf O Hf O O Hf O O O O O O O O O O Hf Hf O Hf O Hf O O Hf O O P O O P O P O O O O P O P O O O O P O O O P O O O P P O O O O O P O O O P O P O O", "tags": "000101100101110000010110110111000110101010011011010010101100001101010001111121112211212122222212221121112121221222111212111222212112112122122112111111111111111111111111111111111111111111", "positions_angstrom": [[5.747, 2.725, 7.46], [1.735, 3.892, 5.491], [0.318, 4.396, 7.638], [6.239, 3.092, 8.976], [6.294, 5.914, 7.32], [4.881, 4.034, 11.411], [9.941, 4.364, 9.918], [0.259, 4.372, 6.01], [9.318, 0.576, 5.229], [8.427, 5.935, 12.152], [5.131, 6.697, 5.224], [0.181, 9.268, 11.71], [0.562, 5.161, 9.034], [1.143, 2.967, 11.315], [8.843, 1.992, 5.89], [10.344, 5.91, 5.607], [7.461, 5.685, 8.422], [9.013, 8.357, 5.869], [1.593, 8.544, 7.593], [8.989, 1.348, 12.535], [6.5, 4.325, 5.269], [5.5, 8.714, 9.621], [1.505, 9.457, 12.7], [5.953, 2.95, 5.871], [1.373, 8.178, 9.153], [6.46, 7.88, 11.759], [3.918, 0.04, 8.456], [0.73, 5.418, 12.154], [9.937, 6.307, 12.606], [4.123, 8.912, 8.804], [9.634, 3.344, 5.4], [9.035, 6.769, 6.071], [1.346, 0.962, 8.262], [1.842, 4.446, 11.374], [5.266, 2.558, 12.012], [6.416, 5.857, 5.69], [0.568, 9.203, 10.136], [2.049, 9.017, 6.111], [6.649, 1.836, 9.952], [10.226, 0.905, 8.293], [7.242, 6.409, 9.829], [4.352, 7.884, 7.563], [3.193, 3.701, 6.219], [0.539, 6.784, 9.109], [7.016, 6.335, 11.431], [0.735, 9.336, 5.253], [2.91, 8.278, 9.698], [5.906, 5.231, 11.841], [9.304, 1.963, 7.459], [6.251, 1.377, 11.496], [8.743, 6.346, 7.644], [9.842, 10.011, 7.566], [1.967, 4.867, 9.795], [4.4, 3.028, 5.306], [9.73, 10.504, 12.037], [3.531, 5.275, 6.7], [5.049, 3.88, 9.779], [3.368, 4.393, 11.89], [7.236, 1.981, 5.554], [2.794, 10.474, 6.218], [9.833, 9.723, 5.966], [7.792, 6.409, 5.116], [10.176, 2.895, 10.587], [9.049, 2.73, 11.704], [3.943, 6.858, 6.326], [9.99, 1.513, 9.765], [7.516, 4.09, 8.739], [10.104, 7.836, 12.144], [2.828, 7.73, 5.513], [3.059, 2.506, 7.341], [2.815, 0.906, 7.571], [7.41, 1.125, 12.613], [3.895, 9.644, 22.543], [9.124, 3.715, 19.798], [1.044, 7.59, 18.402], [7.513, 8.529, 21.009], [0.294, 6.376, 26.532], [4.905, 6.311, 17.435], [1.348, 4.106, 17.052], [0.496, 2.305, 22.787], [2.045, 9.04, 25.427], [7.293, 6.377, 26.532], [5.586, 10.069, 20.832], [2.38, 1.255, 22.567], [7.295, 7.629, 24.948], [2.911, 8.14, 20.913], [9.043, 9.04, 25.43], [8.03, 1.117, 21.559], [7.292, 4.905, 25.144], [5.541, 3.789, 25.434], [0.293, 10.155, 25.144], [9.042, 5.229, 26.959], [7.295, 1.124, 26.538], [7.291, 2.378, 24.956], [6.744, 3.428, 20.921], [0.294, 1.123, 26.538], [5.548, 10.477, 26.959], [2.043, 5.227, 26.962], [1.683, 6.741, 20.13], [2.061, 3.621, 23.361], [7.296, 10.158, 25.141], [5.557, 3.586, 23.356], [8.006, 1.93, 19.507], [0.877, 4.782, 19.022], [5.538, 2.421, 26.91], [8.811, 6.213, 22.958], [2.042, 7.669, 26.9], [0.023, 7.237, 22.855], [5.543, 7.672, 26.902], [3.792, 6.376, 26.53], [3.752, 2.695, 22.835], [3.79, 4.903, 25.142], [9.041, 10.475, 26.962], [9.045, 2.419, 26.91], [1.916, 9.942, 21.676], [9.043, 8.77, 23.202], [9.24, 9.883, 20.877], [2.041, 2.417, 26.913], [7.309, 7.441, 22.835], [5.541, 5.231, 26.956], [1.09, 11.046, 18.3], [5.407, 6.818, 22.627], [5.322, 4.45, 19.094], [2.041, 3.786, 25.437], [0.293, 7.628, 24.947], [3.794, 7.629, 24.947], [2.046, 10.474, 26.957], [0.081, 10.933, 22.078], [9.046, 7.67, 26.904], [0.3, 8.448, 21.17], [1.836, 8.656, 23.377], [0.293, 2.376, 24.955], [-0.147, 5.762, 20.874], [9.209, 8.288, 18.946], [9.041, 3.788, 25.436], [3.491, 7.422, 22.706], [3.79, 2.378, 24.955], [5.546, 9.04, 25.428], [7.536, 10.29, 19.377], [3.796, 1.124, 26.537], [3.798, 10.156, 25.144], [9.092, 3.189, 23.235], [7.267, 2.535, 22.768], [0.293, 4.903, 25.145], [5.87, 1.986, 19.254], [0.303, 1.88, 15.021], [1.38, 2.36, 17.837], [1.211, 0.627, 15.014], [8.768, 3.083, 16.443], [1.311, 5.951, 15.911], [0.288, 6.896, 15.4], [5.843, 8.314, 19.007], [9.797, 0.781, 19.474], [2.616, 10.472, 16.945], [2.795, 7.332, 13.317], [-0.253, 8.248, 17.881], [9.922, 1.752, 13.796], [5.458, 3.225, 20.019], [8.051, 3.35, 15.204], [7.989, 2.475, 17.616], [1.894, 6.276, 22.314], [0.05, 9.598, 17.271], [6.455, 9.136, 10.779], [1.087, 3.156, 15.12], [5.404, 1.145, 22.744], [9.751, 4.14, 16.951], [4.199, 5.376, 18.281], [9.906, 6.314, 14.277], [9.824, 7.364, 16.556], [3.022, 9.499, 14.657], [6.584, 9.189, 19.875], [-0.071, 4.372, 20.189], [9.806, 1.73, 16.207], [7.792, 9.522, 10.334], [4.205, 3.083, 20.882], [0.651, 3.348, 21.091], [3.269, 4.376, 17.563], [2.783, 10.864, 15.501], [2.076, 10.576, 19.858], [3.359, 5.903, 19.491], [0.905, 8.225, 14.819], [5.29, 10.175, 22.332], [6.16, 9.306, 23.221], [2.148, 8.537, 13.794], [3.675, 1.417, 15.059], [5.63, 10.327, 11.434]]}, "run_times": ["melt and quench of 2 cells with the learned potential PET-MAD, 64 runs (186 atoms): 3,452 to 8,199 s each on 4 vCPUs (AMD EPYC, Intel Xeon).", "r²SCAN relaxation, 126 runs (186 atoms): 158 to 898 s each on 16 vCPUs (AMD EPYC, Intel Xeon).", "HSE06 single point, 4 runs (186 atoms): 742 to 1,096 s each on 16 vCPUs (AMD EPYC)."]}